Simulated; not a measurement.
{"formula": "Bi4GeSe7", "space_group": "P-3m1", "property": "lattice thermal conductivity", "of": {"temperature_K": 300}, "method": {"name": "harmonic phonons by finite displacements in r²SCAN+rVV10", "program": "Our DFT code for the forces and phonopy 4.13 for the interpolation, with our own scripts for the force constants and sums", "known_error": "In our tests of r²SCAN, 11 of 136 crystals with a measured structure had an imaginary mode, and in 7 crystals whose lowest mode was at 20i to 73i cm⁻¹, VASP's lay within 9 cm⁻¹ of it."}, "notes": ["The vibrations are calculated without spin–orbit coupling, which can shift them with such heavy atoms.", "The remaining notes are on the crystal's structure and ground state.", "The ground state's two gaps alone don't show whether spin–orbit coupling has inverted the bands.", "Without spin–orbit coupling, the gap in r²SCAN+rVV10 of a compound of Pb, Bi or Po can be far wider than the real one, as it is in PbTe and Bi₂Te₃.", "With spin–orbit coupling a gap in r²SCAN+rVV10 is usually too narrow, unless the bands are inverted, so it needn't be nearer the real one than the gap without."], "caution": "Some of these results are doubtful; see the notes after them.", "structure": {"cell": {"a": 4.114, "c": 22.826}, "sites": [["Bi", "2d", "1/3", "2/3", 0.1542], ["Bi", "2d", "1/3", "2/3", 0.4147], ["Ge", "1a", 0, 0, 0], ["Se", "1b", 0, 0, 0.5], ["Se", "2c", 0, 0, 0.2228], ["Se", "2d", "1/3", "2/3", 0.654], ["Se", "2d", "1/3", "2/3", 0.9321]], "relaxed_in": "r²SCAN+rVV10", "starting_structure": "a calculated one from the Alexandria database"}, "values": {"conductivity_W_per_m_K": null}, "ground_state": {"method": "r²SCAN+rVV10", "program": "our DFT code", "energy_above_hull_meV_per_atom": 16, "magnetic_order": "none"}, "notes_on_the_results": {"notes": ["No conductivity was calculated, since the Boltzmann equation needs every phonon to be real.", "There are imaginary modes at 4 of the 4 wavevectors that were calculated. The lowest calculated mode is 23i cm⁻¹ at L. It has 62% of its kinetic energy on Ge, 24% on Se and 14% on Bi. Ge moves furthest. So the crystal would probably distort at 0 K, unless zero-point motion prevents it. Heat can make such a structure stable, which harmonic phonons can't show."]}, "run_times": {"this_property": ["Our DFT code, r²SCAN+rVV10 single point (12 atoms, 200 k-points): 24 s on 4 vCPUs (AMD EPYC).", "Our DFT code, r²SCAN+rVV10 single point, 46 runs: from 29 s (12 atoms, 200 k-points) to 1.9 min (24 atoms, 100 k-points) on 16 vCPUs (AMD EPYC), summing to 53 min.", "Our DFT code, r²SCAN DFPT permittivity and Born charges with their ground state (12 atoms, 144 k-points, further k-points of its own for the field's response): 86 s on 16 vCPUs (AMD EPYC).", "phonopy, phonon spectrum and thermal properties from given force constants (12 atoms): 3 s on 4 vCPUs (AMD EPYC).", "phonopy, phonon density of states from given force constants (12 atoms): 2 s on 4 vCPUs (AMD EPYC).", "Together these used 15 vCPU-hours."]}}